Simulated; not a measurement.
{"formula": "W3MoSe6S2", "space_group": "P3m1", "property": "second-order optical susceptibility", "method": {"name": "r²SCAN perturbation theory to third order, for the electrons at low frequency with the ions held, on the structure from r²SCAN+rVV10", "program": "The DFT code, with our own scripts for the figures over directions", "known_error": "In our tests on CdTe, ZnGeP₂, GaAs and ZnO, whose gaps in r²SCAN are under 1.5 eV, the largest entries were 1.2, 1.2, 1.35 and 3.2 times those measured with infrared light (ZnO's by Zu et al., arXiv:2304.14532), and a smaller entry was far rougher."}, "notes": ["The response has local fields but no excitons, and keeps r²SCAN's own gap, which is about 1.0 eV on its k-mesh, though a mesh can miss the band edges.", "d is half of χ⁽²⁾, in Voigt's notation with x along a and z along c. Symmetry, and Kleinman's at low frequency, gives the entries that aren't listed, and all change sign in the inverted crystal.", "A powder's d is Kurtz and Perry's root mean square over orientations, which ignores phase matching. The largest d is a size, without its sign.", "Miller's ratio is the powder's d over the cube of the mean linear susceptibility.", "A direction in square brackets is a lattice vector's.", "The values leave out spin–orbit coupling."], "caution": "The crystal's structure or ground state is in some doubt; see the notes after the results.", "values": {"powder_d_pm_per_V": 9.38, "largest_d_with_pump_and_harmonic_polarised_alike_pm_per_V": 13.6, "light_polarised_for_that_d": "along [1 −1 0]", "d_pm_per_V": {"d22": -13.6, "d33": -1.12, "d31": -0.24}, "refractive_indices_for_light_polarised": {"across c": 3.821, "along c": 2.49}, "miller_ratio_pm_per_V": 0.007}, "structure": {"cell": {"a": 3.266, "c": 25.963}, "sites": [["W", "1a", 0, 0, 0], ["W", "1a", 0, 0, 0.5003], ["W", "1b", "1/3", "2/3", 0.2459], ["Mo", "1b", "1/3", "2/3", 0.7543], ["Se", "1a", 0, 0, 0.1813], ["Se", "1a", 0, 0, 0.3105], ["Se", "1a", 0, 0, 0.69], ["Se", "1a", 0, 0, 0.8187], ["Se", "1b", "1/3", "2/3", 0.4357], ["Se", "1b", "1/3", "2/3", 0.565], ["S", "1b", "1/3", "2/3", 0.059], ["S", "1b", "1/3", "2/3", 0.941]], "relaxed_in": "r²SCAN+rVV10", "starting_structure": "a calculated one from the Alexandria database"}, "ground_state": {"method": "r²SCAN+rVV10", "program": "dft", "energy_above_hull_meV_per_atom": 12, "magnetic_order": "none"}, "notes_on_the_results": {"notes": ["The remaining notes are on the crystal's structure and ground state.", "At its size, the gap in r²SCAN+rVV10 is typically 20 to 40% too narrow, by our tests, and can be under half the real one."]}, "run_times": {"this_property": ["r²SCAN DFPT Raman tensors and χ⁽²⁾ with their ground state (12 atoms, 49 k-points, 512-point k-mesh for the density and further k-points of its own for the field's response): 11 min on 16 vCPUs (Intel Xeon)."]}}